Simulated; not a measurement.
{"formula": "CuCoV2O7", "space_group": "P1", "property": "magnetic ordering temperature, exchange couplings and magnons", "method": {"name": "r²SCAN+U (U = 2.3 eV on Co and 1 eV on V) fit to collinear orders' energies, with a classical Monte Carlo", "program": "The DFT code and UppASD 6.0.2", "known_error": "On oxides and fluorides with a U it was mostly too low, and came within a quarter of the measured ordering temperature for 7 of 9 in our first test but only 1 of 11 in a second, where it gave 0.1 to 2 times the measured one, and it was far too high for a ferromagnetic iodide."}, "notes": ["These values belong to the calculated collinear order, which may well not be the real one, and another order would have others.", "The couplings are from the energies of collinear orders, with the relaxed crystal held. 28 runs were made, in cells of up to 22 atoms. The k-meshes have 72 to 150 points.", "In a ferrimagnet the Curie–Weiss temperature describes only the susceptibility far above the transition, and says little about the transition itself.", "This fit gave KCuF₃ five times its measured temperature, so with spins on Cu its temperatures may be far too high.", "The Curie–Weiss temperature is much rougher than an ordering temperature, and can have the wrong sign where couplings compete.", "A coupling's neighbours are the number of such pairs that an atom of its first site has, on average.", "With a U the couplings and magnons may still be too strong. Classical spins order too low, which can hide that in the temperature.", "The remaining notes are on the crystal's structure and ground state.", "r²SCAN binds monovalent Cu in oxides too weakly against divalent Cu and the metal, by about 0.1 eV for each Cu atom in our test against measurement. So it makes Cu₂O unstable against CuO and Cu, though the real one is stable.", "r²SCAN+U can choose the wrong magnetic order, or give one to a crystal that really has none."], "caution": "Some of these results are doubtful; see the notes after them.", "structure": {"cell": {"a": 5.022, "b": 5.298, "c": 5.286, "alpha": 104.22, "beta": 99.52, "gamma": 99.96}, "sites": [["Cu", "1a", 0, 0, 0], ["Co", "1a", 0.0049, 0.6355, 0.3668], ["V", "1a", 0.413, 0.5115, 0.9212], ["V", "1a", 0.6044, 0.0562, 0.4581], ["O", "1a", 0.174, 0.3753, 0.0809], ["O", "1a", 0.2675, 0.9126, 0.2639], ["O", "1a", 0.2646, 0.633, 0.6915], ["O", "1a", 0.5264, 0.238, 0.7579], ["O", "1a", 0.7174, 0.7529, 0.1094], ["O", "1a", 0.7494, 0.2922, 0.3407], ["O", "1a", 0.8378, 0.9043, 0.6235]], "relaxed_in": "r²SCAN+U (U = 2.3 eV on Co and 1 eV on V)", "starting_structure": "a calculated one from the Open Quantum Materials Database"}, "values": {"curie_temperature_K": 38, "mean_field_temperature_K": 71, "curie_weiss_temperature_K": -48, "model_keeps_the_order": true, "magnon_bandwidth_meV": 38, "spin_wave_stiffness_meV_Å2": 62, "exchange_stiffness_pJ_per_m": 0.38, "mean_spins_with_what_they_induce_μB": {"Cu": 1.0, "Co": 3.0}, "chief_couplings": [{"pair": "Cu–Co", "distance_Å": 3.44, "neighbours": 1, "spins": "opposed", "J_meV": -8.2}, {"pair": "Cu–Co", "distance_Å": 3.44, "neighbours": 1, "spins": "opposed", "J_meV": -6.2}, {"pair": "Cu–Co", "distance_Å": 5.28, "neighbours": 1, "spins": "opposed", "J_meV": -1.6}, {"pair": "Cu–Co", "distance_Å": 5.3, "neighbours": 1, "spins": "opposed", "J_meV": -1.2}, {"pair": "Cu–Co", "distance_Å": 5.31, "neighbours": 1, "spins": "opposed", "J_meV": -1.5}, {"pair": "Cu–Co", "distance_Å": 5.85, "neighbours": 1, "spins": "opposed", "J_meV": -0.36}, {"pair": "Cu–Cu", "distance_Å": 5.02, "neighbours": 2, "spins": "parallel", "J_meV": -0.5}, {"pair": "Co–Co", "distance_Å": 6.5, "neighbours": 2, "spins": "parallel", "J_meV": -0.41}]}, "ground_state": {"method": "r²SCAN+U", "program": "dft", "energy_above_hull_meV_per_atom": 29, "magnetic_order": "ferrimagnetic", "kind_of_order_is_decided_in_this_method": false}, "notes_on_the_results": {"notes": ["They are fitted to E = −Σ J e·e over pairs of unit vectors, so a positive J favours parallel spins. There are 16 couplings, out to 6.6 Å, which take in those of longer bonds. Of the couplings, 8 are too small to tell from none, and taken as none. The fit has no separate term for 2 bonds within that reach, the shortest at 5.91 Å, so their couplings are either missing or taken in by others. The fit misses the energies by 0.34 meV per spin, where those energies span 19 meV per spin. So large a misfit could hide weak couplings that matter, so the results are rough.", "All of one atom's couplings add up to: Cu +18.1, Co +18.4 meV. In such a sum each counts as positive where it favours this order. In the model, parallel spins lie 19 meV per spin above this order, with the structure held.", "In the model this order is stable against every small turn, so no spiral, canting or other order lies lower.", "The magnons are from linear spin-wave theory without anisotropy. Their stiffness is the geometric mean of three principal values that run from 25 to 150 meV Å².", "With the same couplings, quantum spins that all had one S would have mean-field and Curie–Weiss temperatures (S + 1)/S times as large as these classical ones. But the model's moments differ in size, and if the real spins do too, no such factor holds.", "The remaining notes are on the crystal's structure and ground state.", "Started from a learned potential's guess instead, DFT relaxes the crystal into another form, with space group P1 and 12.07 Å³ per atom, which is 4 meV per atom lower.", "The magnetic order is undecided, since the lowest states are too close to rank with confidence.", "The gap depends on the order: in r²SCAN+U and on the same k-points, another state, with opposed spins and no net moment, has a gap that is 0.22 eV wider.", "The crystal has moments on Cu, which has no U, and in our tests on such compounds the gap in r²SCAN+U was typically a third of HSE06's."]}, "run_times": {"this_property": ["r²SCAN+U single point, 28 runs (spin-polarised): from 14 s (11 atoms, 150 k-points) to 51 s (22 atoms, 72 k-points) on 16 vCPUs (AMD EPYC), summing to 17 min.", "UppASD, classical Heisenberg Monte Carlo temperature scan with the model's ground state and spin waves (2 spins and 8 couplings per cell, supercells of some thousands of spins): 16 s on 16 vCPUs (Intel Xeon).", "Together these used 4.5 vCPU-hours."]}}